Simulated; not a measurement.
{"formula": "Ca6NbO8", "space_group": "Fm-3m", "property": "magnetic ground state among collinear orders", "method": {"name": "r²SCAN", "program": "dft", "known_error": "On insulators without a U in our tests, it told rightly whether a magnet has a net moment or is an antiferromagnet in 124 of 135, missed measured ordered moments by 0.4 μB on average, and gave an order to 9 of 22 that really have none. Its competing phases and elements may have used one too. Put on one zero, their energies agreed within 0.13 meV per atom in nine of ten, but about one magnetic run in fifty ended in another state."}, "notes": ["The moments are spins alone, and a site's is that within a sphere whose radius is about 0.4 of its atom's shortest bond. That holds only a third to three quarters of a 4d or 5d ion's spin.", "A label such as O2 counts that element's sites, in the structure's order."], "caution": "Some of these results are doubtful; see the notes after them.", "structure": {"cell": {"a": 9.494}, "sites": [["Ca", "24d", 0, 0.25, 0.25], ["Nb", "4a", 0, 0, 0], ["O", "8c", 0.25, 0.25, 0.25], ["O", "24e", 0.2199, 0, 0]], "relaxed_in": "r²SCAN", "starting_structure": "a calculated one from the Alexandria database"}, "values": {"magnetic_order": "antiferromagnetic", "kind_of_order_is_decided_in_this_method": true, "net_moment_μB_per_formula_unit": 0.0, "site_moments_μB": {"Nb": [0.43, -0.43], "O2": [0.03, -0.03]}, "list_of_orders_from_another_structure_or_filling": [{"order": "the ground state's order (spins opposed in 2/3 of the Nb–Nb pairs at 6.71 Å)", "energy_meV_per_magnetic_atom": -0.6}, {"order": "parallel spins", "energy_meV_per_magnetic_atom": 0}, {"order": "spins opposed in half of the Nb–Nb pairs at 6.71 Å", "energy_meV_per_magnetic_atom": 5.7}, {"order": "no moments", "energy_meV_per_magnetic_atom": 91}]}, "ground_state": {"method": "r²SCAN", "program": "dft", "energy_above_hull_meV_per_atom": 53}, "notes_on_the_results": {"notes": ["By their coarse meshes of k-points, the list's energies can be several meV off.", "The runs in the list of orders had another structure, spin state or filling of the orbitals than the ground state, so their energies don't measure the coupling of its spins.", "Spins are opposed in 2/3 of the Nb–Nb pairs at 6.71 Å and in none at 9.49 Å. The spins form alternating (100) layers, 4.7 Å apart.", "This is the lowest state found from eight collinear starts. The list's distances and energies, per Nb, are from rougher runs with fewer k-points, on the structure to which parallel spins first relaxed. With the two compared states relaxed and with the full k-points, this state lies 1.2 meV per Nb below parallel spins.", "Parallel spins gain 81 meV per Nb on leaving the crystal's symmetry, under which the electrons share a degenerate level's orbitals equally. That comes from filling some of those orbitals rather than others, together with the distortion, and mostly from the filling if the atoms hardly move. The comparison of the orders allows for it.", "In its magnetic order, a distortion strains the crystal by up to 0.6% and shifts atoms by up to 0.06 Å, which is averaged out in the structure that is given. Before that averaging, Nb has 6 O (2 at 2.02 and 4 at 2.12 Å).", "Without a U, the gap in r²SCAN of a compound with moments on an open d shell can be several times too narrow."]}}